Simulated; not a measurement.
{"property": "capture of carriers at a defect's level", "host": "Hf₀.₅Zr₀.₅O₂ in hafnia's polar orthorhombic form, with Hf and Zr in alternate (001) planes", "formula": "HfZrO4", "space_group": "Pc", "defect": "Al on a site of Hf next to Al on a site of Hf", "symbol": "Al_Hf–Al_Hf", "level": "(-1/-2)", "method": "Every value is calculated by DFT, and not measured, in our plane-wave PAW DFT code. Each is under its method's name: the screened hybrid HSE06; DD-r²SCAN, which is r²SCAN with a share of 1/ε∞ = 0.205 of unscreened exact exchange; the middle-range hybrid HISS; or plain r²SCAN, whose gap is too narrow. The cell has 144 sites, on r²SCAN's lattice, with one mean-value k-point and smooth cutoffs centred on 510 eV (HSE06 and HISS) and 540 eV (DD-r²SCAN and r²SCAN). Each charge's start came from a search of many sites, shapes and spins in r²SCAN and HSE06, on an earlier build. HSE06 relaxed those starts. To find two states that a downhill path joins, one charge's structure is then given the other charge and relaxed. Each method relaxed both states at those spins, and followed each along the line through the minima, with closed shells kept unpolarised. Lower electronic states were searched for at both minima's structures, and not at the other points. The points take a looser SCF tolerance than the default, which moved a test's energy by under 0.2 meV. Where the carrier leaves its orbital on the defect, the difference of the two curves is extended as a straight line. Levels have Kumagai and Oba's correction (Phys. Rev. B 89, 195205), and count from that method's own band edges. The ions beyond the cell are added, as a second vibration that a point charge displaces, to the relaxation energies, Huang–Rhys factors, light, barriers and cross-sections. Cross-sections follow Alkauskas, Yan and Van de Walle (Phys. Rev. B 90, 075202), on each method's anharmonic curves. All take HSE06's electron–phonon coupling with the bands within 26 meV of the edge, uncorrected for the cell's charge, and a point charge's Sommerfeld factor at HSE06's harmonic mean mass. That analysis is by our own code. There is no spin–orbit coupling, dispersion term, vibrational entropy or narrowing of the gap by vibrations.", "lab_check": {"result": "This kind missed most of the marks that were set before it was compared with measurements. Only its levels passed. The figures are HSE06's, mostly for Si, Ge and GaN, and no gate oxide or silicon nitride was checked.", "levels": "Passed in HSE06 and DD-r²SCAN, and missed in the other two. 55 of 57 were found, and missed by 0.13 eV on average (10% of the gap), and by up to 0.67. DD-r²SCAN's missed by 0.13, HISS's by 0.18 and r²SCAN's by 0.28. Differences within a host missed by 0.14 eV, which is 90% of their mean size, though those over 0.2 eV had the right sign in 93% of pairs. The only three in oxides (Ga₂O₃ and ZnO) were all about 0.4 eV too shallow (34 to 71% of their depth). HSE06's gaps of GaN and AlN are 8% too narrow, and the other hybrids' 5 to 16% too wide. Oxides' gaps may be further off.", "relaxation_energies": "Missed. 20 were too large by 0.17 eV on average (53% of the measured mean), as an offset and not a factor, and the other hybrids' were larger still. In GaN about 0.07 eV of that comes from how the measured ones are defined. Changes within a host were good to 28%, and those over 0.1 eV had the right sign in 96% of pairs. Ten phonon energies were 37% too low, largely as they leave out the ions beyond the cell.", "light": "Missed. All 16 energies were too low, by 0.45 eV on average (17%; DD-r²SCAN's missed by 12% and HISS's by 11%) and by up to 1.3 in ZnO, though changes over 0.2 eV within a host all had the right sign. Ten widths in GaN were within 11% on average, but their order was unreliable.", "cross_sections": "Missed badly. 30 of 44 got a value. The 16 that release under three times their relaxation energy were off by a median factor of 10, and by up to 10⁵. The other 14 were off by a median factor of about 6,000, and by up to 10¹⁰ or more, nearly all too low, as were all 7 at attractive centres.", "barriers": "Missed. The cross-sections' own had a value for only 11, which missed by 0.02 eV on average, or as much as their size. Of the 16 classical barriers on the curves, 8 were under 0.1 eV, and the rest were 0.12 to 2.3 eV. So a high barrier or a small cross-section here doesn't show that the real capture is slow."}, "known_error": "A random sample, of 69 levels of 25 defects, was repeated in HSE06 in a cell about twice as large, at one k-point. In gaps over 2 eV the levels moved by 0.3% of the gap on average, the relaxation energies by 1.5% of their mean and the barriers by 5% of theirs. In narrower gaps those were 1.3%, 7% and 27%, the last mostly in a few cases. Cross-sections typically moved under twofold, but at worst by over 10⁵ (in Ge). By the later, fuller set of those repeats, about one in nine distances between the minima, and one in seven Huang–Rhys factors, moved by 10% or more. Searching 26 crossings in all coordinates changed their barriers by about 20% of their mean, and lowered 5 by over 0.1 eV. In a small cell, VASP's HSE06 repeated 172 sums of the two relaxation energies to 0.3% of their mean in the wider gaps, and to 0.5% in the narrower. In one more it ended in another electronic state, and was 55% higher. A barrier that rests on an extended curve is rough. Searching 61 defects again, with three times the random moves, found a lower state at 7 of their 183 stable charges (4%).", "definitions": "Q is the mass-weighted distance along the straight line from the higher charge's minimum (x = 0) to the lower's (x = 1). A charge's relaxation energy is its energy at the other's structure above its own minimum. Its phonon energy is from the cell's curvature along Q about that minimum, and its Huang–Rhys factor counts the phonons in its relaxation. A barrier on the curves is the least classical energy at which the two states meet, with the carrier at its band's edge. Tunnelling or a crossing off the line can make a real activation energy far lower, and a repulsive centre's field adds to it. Marcus's is (released − λ)²/4λ, for the mean relaxation energy λ, where the two are within twofold. A capture is inverted if it releases more than the final charge's relaxation energy. Light's energies are vertical ones, between the level and that band's edge. They're given where they lie in the gap and both charges keep the carrier on the defect, and don't show that it glows. A width is at half height, for a Gaussian. It takes one vibration along the line for all those in the cell, and so is narrower than they would give wherever soft and stiff ones both take part. A cross-section is for direct capture by many phonons alone, into one final structure, and is the coefficient over √(3kT/m), with the density-of-states mass. It leaves out capture through excited or hydrogen-like states, other vibrations, Auger capture and light, so a real one can be far larger. The carrier is taken to be in its band, though many oxides trap holes by themselves. A host's atom between the sites, with an empty site beside it, has sometimes just swung aside by about 1 Å, with its bonds whole. A small v is a vacancy.", "notes_with_values_in_HSE06_unless_they_name_another_method": ["In this host HSE06 traps a hole with no defect, about 0.35 eV from its band's edge. So a defect binds one only by as much as its level is deeper than that.", "Some of these results are doubtful; see the notes after them."], "band_gap_eV": {"HSE06": 5.62, "DD-r²SCAN": 6.33, "HISS": 6.49, "r²SCAN": 4.47}, "level_above_valence_band_eV": {"HSE06": 1.16, "DD-r²SCAN": 1.57, "HISS": 1.7, "r²SCAN": 0.5}, "distance_between_the_minima_u½Å": {"HSE06": 3.25, "DD-r²SCAN": 3.35, "HISS": 3.42, "r²SCAN": 2.77}, "longest_move_of_an_atom_Å": {"HSE06": 0.22, "DD-r²SCAN": 0.23, "HISS": 0.25, "r²SCAN": 0.18}, "part_of_each_relaxation_energy_from_ions_beyond_the_cell_eV": 0.29, "states": [{"charge": -1, "net_spin_μB": 1, "structure_in_HSE06": "One Al lies 0.34 Å from a 7-fold site of Hf, with 6 O at 1.91 to 1.98 Å. One Al lies on a 7-fold site of Hf, with 6 O at 1.86 to 2.16 Å. Those two atoms are 3.61 Å apart.", "relaxation_is_a_rough_one_from_an_extended_curve_in": "HSE06 and r²SCAN", "relaxation_energy_eV": {"HSE06": 1.26, "DD-r²SCAN": 1.27, "HISS": 1.55, "r²SCAN": 0.94}, "phonon_energy_meV": {"HSE06": 29, "DD-r²SCAN": 29, "HISS": 30, "r²SCAN": 28}, "Huang_Rhys_factor": {"HSE06": 37.0, "DD-r²SCAN": 37.0, "HISS": 45.0, "r²SCAN": 27.0}}, {"charge": -2, "net_spin_μB": 0, "structure_in_HSE06": "One Al lies on a 7-fold site of Hf, with 6 O at 1.89 to 2.16 Å. One Al lies on a 7-fold site of Hf, with 6 O at 1.85 to 2.21 Å. Those two atoms are 3.71 Å apart.", "relaxation_energy_eV": {"HSE06": 1.56, "DD-r²SCAN": 1.6, "HISS": 1.67, "r²SCAN": 1.32}, "phonon_energy_meV": {"HSE06": 34, "DD-r²SCAN": 34, "HISS": 34, "r²SCAN": 36}, "Huang_Rhys_factor": {"HSE06": 41.0, "DD-r²SCAN": 42.0, "HISS": 44.0, "r²SCAN": 32.0}}], "electron_capture": {"reaction": "Al_Hf–Al_Hf(-1) + e⁻ → Al_Hf–Al_Hf(-2)", "centre": "repulsive", "energy_released_eV": {"HSE06": 4.46, "DD-r²SCAN": 4.76, "HISS": 4.79, "r²SCAN": 3.96}, "Marcus's_barrier_eV": {"HSE06": 1.65, "DD-r²SCAN": 1.92, "HISS": 1.58, "r²SCAN": 1.78}, "emitted_light_eV": {"HSE06": 2.9, "DD-r²SCAN": 3.16, "HISS": 3.13, "r²SCAN": 2.64}, "its_width_at_0_K_eV": {"HSE06": 0.59, "DD-r²SCAN": 0.59, "HISS": 0.59, "r²SCAN": 0.59}, "absorbed_light_that_frees_the_carrier_eV": {"DD-r²SCAN": 6.03, "HISS": 6.34}, "direct_multiphonon_cross_section_at_300_K_cm²": {"HSE06": "under 1e-24", "DD-r²SCAN": "under 1e-24", "HISS": "under 1e-24", "r²SCAN": "under 1e-24"}, "in_HSE06": {"coupling_eV_per_u½Å": 0.01, "coupling_taken_at": "Al_Hf–Al_Hf(-1)", "Sommerfeld_factor_at_300_K": 0.015}}, "hole_capture": {"reaction": "Al_Hf–Al_Hf(-2) + h⁺ → Al_Hf–Al_Hf(-1)", "centre": "attractive", "energy_released_eV": {"HSE06": 1.16, "DD-r²SCAN": 1.57, "HISS": 1.7, "r²SCAN": 0.5}, "barrier_rests_on_an_extended_curve_in": "HSE06, DD-r²SCAN, HISS and r²SCAN", "barrier_on_the_curves_eV": {"HSE06": 0.0, "DD-r²SCAN": 0.01, "HISS": 0.01, "r²SCAN": 0.06}, "Marcus's_barrier_eV": {"HSE06": 0.01, "DD-r²SCAN": 0.0, "HISS": 0.0, "r²SCAN": 0.09}, "emitted_light_eV": {"DD-r²SCAN": 0.3, "HISS": 0.15}, "absorbed_light_that_frees_the_carrier_eV": {"HSE06": 2.72, "DD-r²SCAN": 3.17, "HISS": 3.37, "r²SCAN": 1.82}, "doubts_on_the_cross_section": "A value over 1.7e-14 cm² passes what s-wave scattering allows at 300 K, so it only shows that the capture is very fast.", "direct_multiphonon_cross_section_at_300_K_cm²": {"HSE06": 2.2e-13, "DD-r²SCAN": 2.1e-13, "HISS": 2.3e-13, "r²SCAN": 2.5e-14}, "its_range_among_the_hybrids_in_decades": 0.0, "in_HSE06": {"coupling_eV_per_u½Å": 0.02, "coupling_taken_at": "Al_Hf–Al_Hf(-1)", "Sommerfeld_factor_at_300_K": 18.0, "coefficient_at_300_K_cm³_per_s": 1.7e-06, "cross_section_cm²": {"150 K": 5.1e-13, "450 K": 1.3e-13}, "its_activation_energy_near_300_K_eV": -0.03}}, "agreement_between_methods": {"the_level_lies": {"in the gap's lower half": "HSE06, DD-r²SCAN, HISS and r²SCAN"}, "the_lower_barrier_on_the_curves_is": {"the hole's": "HSE06, DD-r²SCAN, HISS and r²SCAN"}, "the_electron's_capture_is": {"inverted": "HSE06, DD-r²SCAN, HISS and r²SCAN"}, "the_hole's_capture_is": {"not inverted": "HSE06 and r²SCAN", "inverted": "DD-r²SCAN and HISS"}, "range_of_λ_among_the_hybrids_as_percent_of_its_mean": 13}, "atoms_in_HSE06": {"orbital_that_takes_the_carrier": "By Löwdin's projections at x = 0.5 and one k-point, which can make like atoms differ, it has 62% on O6 (mostly p), 15% on O10 (mostly p) and 7% on O14 (mostly p), and 3% on the half of the atoms that is furthest from the defect.", "bonds_and_near_distances_that_change_most_Å_from_-1_to_-2": ["O6–Hf3 2.479 → 2.164", "O6–O10 2.39 → 2.62", "Zr1–O6 2.380 → 2.170", "O7–Al1 1.958 → 2.161", "O15–Zr1 2.239 → 2.383", "Hf1–O8 2.403 → 2.529", "O14–Hf2 2.263 → 2.156"], "columns": "atom | place at x = 0, in Å from the defect's middle | move to x = 1, in Å | moments at x = 0 and 1, in μB | Bader charges likewise", "nearest_atoms": ["Al1 | 1.34 1.21 0.07 | -0.07 0.18 -0.10 | 0.01 0.00 | 2.59 2.58", "Al2 | -1.34 -1.21 -0.07 | -0.03 -0.01 -0.01 | 0.00 0.00 | 2.59 2.59", "O1 | -0.90 -0.14 -1.53 | -0.03 -0.01 0.00 | 0.01 0.00 | -1.42 -1.43", "O2 | 1.63 2.24 1.65 | 0.01 0.03 -0.05 | 0.00 0.00 | -1.45 -1.46", "O3 | -0.98 -2.07 1.59 | 0.00 0.02 -0.01 | 0.00 0.00 | -1.46 -1.47", "O4 | -0.12 0.26 0.93 | -0.02 0.06 -0.01 | 0.00 0.00 | -1.50 -1.49", "O5 | -2.40 -2.63 -0.86 | -0.01 -0.01 0.00 | 0.00 0.00 | -1.47 -1.48", "O6 | 0.35 2.60 -0.88 | -0.12 0.17 0.00 | 0.73 0.00 | -0.98 -1.49", "O7 | 2.43 -0.04 1.10 | 0.00 -0.01 -0.01 | 0.00 0.00 | -1.45 -1.42", "O8 | 1.98 0.02 -1.35 | -0.08 0.09 -0.02 | 0.00 0.00 | -1.48 -1.47", "O9 | 0.19 -2.18 -0.85 | -0.01 0.01 0.00 | 0.00 0.00 | -1.43 -1.44", "O10 | 2.72 2.31 -0.83 | 0.10 0.00 -0.03 | 0.15 0.00 | -1.37 -1.44", "O11 | -2.77 -0.14 0.90 | -0.02 -0.01 0.00 | 0.00 0.00 | -1.45 -1.46", "O12 | -3.41 0.19 -1.64 | -0.02 -0.02 0.01 | 0.00 0.00 | -1.31 -1.31", "Hf1 | 3.74 -1.10 -0.15 | 0.01 0.00 0.02 | 0.00 0.00 | 2.77 2.76", "O13 | -0.97 -2.16 -3.55 | -0.01 0.00 0.00 | 0.00 0.00 | -1.36 -1.36", "O14 | -2.30 2.31 -0.89 | -0.15 0.00 0.00 | 0.06 0.00 | -1.35 -1.37", "Hf2 | -4.17 1.26 -0.16 | -0.03 0.01 -0.01 | 0.00 0.00 | 2.77 2.77", "Zr1 | 0.81 3.96 -2.77 | -0.03 -0.07 0.12 | 0.00 0.00 | 2.73 2.73", "Hf3 | -1.55 3.98 -0.10 | 0.09 -0.10 -0.05 | 0.00 0.00 | 2.75 2.76"]}, "curves_in_HSE06": {"columns": "x | Q in u½Å | the cell's energy in eV above its own minimum, of Al_Hf–Al_Hf(-1) | of Al_Hf–Al_Hf(-2). Brackets mark a point that the curve leaves out, as one charge's electrons are changing their state there or before it, and a dash one that wasn't obtained.", "points": ["-1.49 | -4.84 | 2.624 | 7.225", "-1.12 | -3.64 | 1.418 | 5.285", "-0.75 | -2.43 | 0.612 | 3.663", "-0.37 | -1.21 | 0.147 | 2.318", "0.00 | 0.00 | 0.000 | 1.279", "0.25 | 0.81 | 0.064 | 0.742", "0.50 | 1.63 | 0.251 | 0.342", "0.75 | 2.44 | 0.547 | 0.089", "1.00 | 3.25 | (0.850) | 0.000", "1.32 | 4.28 | (1.032) | 0.160", "1.61 | 5.22 | – | 0.626", "1.89 | 6.13 | – | 1.430", "2.16 | 7.02 | – | 2.636"]}, "host_crystal": {"primitive_cell_Å": ["0.0000 5.0511 0.0000", "-0.0077 0.0000 5.0781", "5.2654 0.0000 -0.0080"], "supercell_matrix": [[-2, 1, -1], [1, -2, -1], [-1, -2, 1]], "nearest_image_Å": 12.5, "means_over_directions_in_r²SCAN": {"optical_permittivity": 4.88, "static_permittivity": 23.6, "mean_longitudinal_optical_phonon_meV": 83}, "masses_of_one_band_and_valley_in_HSE06": {"electron": {"density_of_states": 1.8, "harmonic_mean": 1.8}, "hole": {"density_of_states": 2.5, "harmonic_mean": 1.7}}}, "notes_on_the_results": {"notes_with_values_in_HSE06_unless_they_name_another_method": ["This Al_Hf–Al_Hf(-1) lies 0.22 eV above the lowest that was found at that charge, and so is metastable. The level between the two charges' lowest states is at 1.38 eV from the valence band's edge.", "Al_Hf–Al_Hf(-1) is never the lowest charge (a negative U), by at least 0.33 eV: 0 and -2 are equal at 1.71 eV from the valence band's edge.", "In DD-r²SCAN the carrier changes its orbital on the defect between the minima. The curves keep to one orbital, so barriers beyond that change are less sure."]}, "run_times": ["HSE06 relaxation and search for lower electronic states in our DFT code, 4 runs (144 atoms): 29 to 55 s each on one H100.", "HSE06 in our DFT code: both charges' relaxations, the points of both curves, and the searches for lower electronic states (144 atoms): 244 s on one H100.", "HSE06 relaxation of the perfect supercell, and band edges in the primitive cell, in our DFT code (144 atoms): 24 s on one H200.", "HSE06 electron–phonon couplings with the band edges in our DFT code (144 atoms): 140 s on one H100.", "DD-r²SCAN in our DFT code: both charges' relaxations, the points of both curves, and the searches for lower electronic states (144 atoms): 319 s on one H100.", "DD-r²SCAN relaxation of the perfect supercell, and band edges in the primitive cell, in our DFT code (144 atoms): 24 s on one H200.", "HISS in our DFT code: both charges' relaxations, the points of both curves, and the searches for lower electronic states (144 atoms): 427 s on one H100.", "HISS relaxation of the perfect supercell, and band edges in the primitive cell, in our DFT code (144 atoms): 34 s on one H200.", "r²SCAN in our DFT code: both charges' relaxations, the points of both curves, and the searches for lower electronic states (144 atoms): 1,106 s on 32 vCPUs (AMD EPYC 9755).", "r²SCAN relaxation of the perfect supercell, and band edges in the primitive cell, in our DFT code (144 atoms): 17 s on 32 vCPUs (AMD EPYC)."]}